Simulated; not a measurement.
{"series": "Reductive elimination of H–X from SnH3X, in the gas", "what_changes": "the ligand X", "about": "These values are gathered from the members' own records, and the series may have further members that aren't given here. A pair of members is compared in the methods that have both. The methods disagree on it if two put it in opposite orders, each by more than any stated margin, and it's otherwise too close to tell if one is within that margin. Signs are counted likewise. A percentage is null where the mean size is within the margin. Agreement between methods doesn't show that they're right.", "quantities": [{"quantity": "the reaction's enthalpy at 298 K, in kJ/mol", "methods_and_checks": ["Single points, in Gaussian bases, on PBE0-D3(BJ) structures, with shared vibrational and spin–orbit terms. CCSD(T) is in a triple-zeta basis, with MP2's correction to quadruple zeta. A member may never have been made. The check that follows covers only the members that are marked as within it. On 16 measured enthalpies of reductive elimination (of H2, CH4, SiH4 or a halogen, mostly from groups 13 and 14), ωB97M-V is off by a mean of 11 kJ/mol (3.7%), and passes the marks that were set beforehand."], "members": [{"member": "SnH3Me (X = Me)", "ωB97M-V": 54.6, "PBE0-D3(BJ)": 59.3, "r²SCAN-D4": 60.2, "ωB97M(2)": 57.5, "CCSD(T)": 51.1}, {"member": "SnH3Et (X = Et)", "ωB97M-V": 51.6, "PBE0-D3(BJ)": 56.6, "r²SCAN-D4": 57.8, "ωB97M(2)": 54.9, "CCSD(T)": 49.3}, {"member": "SnH3(nPr) (X = nPr, propyl)", "ωB97M-V": 53.3, "PBE0-D3(BJ)": 58.3, "r²SCAN-D4": 59.5, "ωB97M(2)": 57.0, "CCSD(T)": 51.6}, {"member": "SnH3(iPr) (X = iPr, isopropyl)", "ωB97M-V": 49.4, "PBE0-D3(BJ)": 54.4, "r²SCAN-D4": 55.9, "ωB97M(2)": 53.1, "CCSD(T)": 48.1}, {"member": "SnH3(iBu) (X = iBu, isobutyl)", "ωB97M-V": 53.6, "PBE0-D3(BJ)": 58.2, "r²SCAN-D4": 59.1, "ωB97M(2)": 57.1, "CCSD(T)": 52.0}, {"member": "SnH3(tBu) (X = tBu, tert-butyl)", "note": "ωB97M-V's barrier is 25 kJ/mol above CCSD(T)'s 210 (both electronic), so the main value is unsure. Its own record has more doubts.", "ωB97M-V": 48.5, "PBE0-D3(BJ)": 53.1, "r²SCAN-D4": 55.0, "ωB97M(2)": 52.6, "CCSD(T)": 48.0}, {"member": "SnH3(CF3) (X = CF3, trifluoromethyl)", "ωB97M-V": 40.9, "PBE0-D3(BJ)": 41.0, "r²SCAN-D4": 49.0, "ωB97M(2)": 40.3, "CCSD(T)": 30.4}, {"member": "SnH3(vinyl) (X = vinyl, vinyl)", "ωB97M-V": 58.0, "PBE0-D3(BJ)": 63.1, "r²SCAN-D4": 65.2, "ωB97M(2)": 61.9, "CCSD(T)": 55.3}, {"member": "SnH3Ph (X = Ph)", "ωB97M-V": 54.5, "PBE0-D3(BJ)": 59.7, "r²SCAN-D4": 61.5, "ωB97M(2)": 60.8, "CCSD(T)": 54.9}, {"member": "SnH3(SiH3) (X = SiH3, silyl)", "ωB97M-V": 97.4, "PBE0-D3(BJ)": 111.8, "r²SCAN-D4": 109.9, "ωB97M(2)": 100.0, "CCSD(T)": 93.3}, {"member": "SnH3(SiMe3) (X = SiMe3, trimethylsilyl)", "ωB97M-V": 95.0, "PBE0-D3(BJ)": 109.4, "r²SCAN-D4": 106.4, "ωB97M(2)": 98.5, "CCSD(T)": 92.6}, {"member": "SnH3F (X = F)", "ωB97M-V": 132.2, "PBE0-D3(BJ)": 130.5, "r²SCAN-D4": 146.1, "ωB97M(2)": 134.6, "CCSD(T)": 120.9}, {"member": "SnH3Cl (X = Cl)", "ωB97M-V": 161.9, "PBE0-D3(BJ)": 166.2, "r²SCAN-D4": 172.6, "ωB97M(2)": 163.8, "CCSD(T)": 154.0}, {"member": "SnH3Br (X = Br)", "ωB97M-V": 174.7, "PBE0-D3(BJ)": 181.1, "r²SCAN-D4": 185.4, "ωB97M(2)": 179.5, "CCSD(T)": 168.7}, {"member": "SnH3I (X = I)", "ωB97M-V": 179.9, "PBE0-D3(BJ)": 188.4, "r²SCAN-D4": 190.5, "ωB97M(2)": 186.0, "CCSD(T)": 174.7}, {"member": "SnH3(NCO) (X = NCO, isocyanato)", "ωB97M-V": 119.9, "PBE0-D3(BJ)": 121.2, "r²SCAN-D4": 126.4, "ωB97M(2)": 125.9, "CCSD(T)": 117.9}, {"member": "SnH3(NH2) (X = NH2, amido)", "ωB97M-V": 65.6, "PBE0-D3(BJ)": 68.1, "r²SCAN-D4": 74.5, "ωB97M(2)": 69.9, "CCSD(T)": 62.6}, {"member": "SnH3(NHMe) (X = NHMe, methylamido)", "ωB97M-V": 65.3, "PBE0-D3(BJ)": 67.9, "r²SCAN-D4": 74.6, "ωB97M(2)": 70.2, "CCSD(T)": 63.6}, {"member": "SnH3(NHtBu) (X = NHtBu, tert-butylamido)", "ωB97M-V": 67.3, "PBE0-D3(BJ)": 69.3, "r²SCAN-D4": 75.0, "ωB97M(2)": 72.4, "CCSD(T)": 66.5}, {"member": "SnH3(NMe2) (X = NMe2, dimethylamido)", "ωB97M-V": 64.6, "PBE0-D3(BJ)": 67.1, "r²SCAN-D4": 73.8, "ωB97M(2)": 70.1, "CCSD(T)": 64.0}, {"member": "SnH3(NEtMe) (X = NEtMe, ethylmethylamido)", "ωB97M-V": 63.5, "PBE0-D3(BJ)": 65.6, "r²SCAN-D4": 71.9, "ωB97M(2)": 68.7, "CCSD(T)": 63.0}, {"member": "SnH3(NEt2) (X = NEt2, diethylamido)", "ωB97M-V": 61.6, "PBE0-D3(BJ)": 63.4, "r²SCAN-D4": 69.1, "ωB97M(2)": 66.6, "CCSD(T)": 61.4}, {"member": "SnH3(NiPr2) (X = NiPr2, diisopropylamido)", "ωB97M-V": 58.0, "PBE0-D3(BJ)": 59.2, "r²SCAN-D4": 63.3, "ωB97M(2)": 62.4, "CCSD(T)": 56.9}, {"member": "SnH3(hmds) (X = hmds, bis(trimethylsilyl)amido)", "ωB97M-V": 82.0, "PBE0-D3(BJ)": 84.1, "r²SCAN-D4": 86.7, "ωB97M(2)": 87.5, "CCSD(T)": 82.6}, {"member": "SnH3(OH) (X = OH, hydroxo)", "ωB97M-V": 89.6, "PBE0-D3(BJ)": 90.0, "r²SCAN-D4": 101.9, "ωB97M(2)": 94.3, "CCSD(T)": 84.1}, {"member": "SnH3(OMe) (X = OMe, methoxo)", "ωB97M-V": 91.1, "PBE0-D3(BJ)": 91.6, "r²SCAN-D4": 103.6, "ωB97M(2)": 96.3, "CCSD(T)": 87.5}, {"member": "SnH3(OEt) (X = OEt, ethoxo)", "ωB97M-V": 92.4, "PBE0-D3(BJ)": 92.9, "r²SCAN-D4": 104.9, "ωB97M(2)": 98.3, "CCSD(T)": 89.9}, {"member": "SnH3(OiPr) (X = OiPr, isopropoxo)", "ωB97M-V": 92.3, "PBE0-D3(BJ)": 92.6, "r²SCAN-D4": 104.0, "ωB97M(2)": 98.2, "CCSD(T)": 90.3}, {"member": "SnH3(OtBu) (X = OtBu, tert-butoxo)", "ωB97M-V": 90.7, "PBE0-D3(BJ)": 90.7, "r²SCAN-D4": 101.5, "ωB97M(2)": 96.3, "CCSD(T)": 88.8}, {"member": "SnH3(OSiMe3) (X = OSiMe3, trimethylsiloxo)", "ωB97M-V": 108.9, "PBE0-D3(BJ)": 109.0, "r²SCAN-D4": 119.2, "ωB97M(2)": 114.6, "CCSD(T)": 107.2}, {"member": "SnH3(SH) (X = SH, sulfanyl)", "ωB97M-V": 128.9, "PBE0-D3(BJ)": 136.9, "r²SCAN-D4": 140.1, "ωB97M(2)": 132.3, "CCSD(T)": 124.0}, {"member": "SnH3(SMe) (X = SMe, methanethiolato)", "ωB97M-V": 125.5, "PBE0-D3(BJ)": 133.6, "r²SCAN-D4": 137.0, "ωB97M(2)": 129.3, "CCSD(T)": 121.9}], "agreement": {"margin": 4.0, "all methods": {"on_each_member's_sign": {"agree": 32, "disagree": 0}, "on_each_pair's_order": {"agree": 421, "disagree": 1, "too_close_to_tell": 74}}, "PBE0-D3(BJ) against ωB97M-V": {"on_each_member's_sign": {"agree": 32, "disagree": 0}, "on_each_pair's_order": {"agree": 435, "disagree": 0, "too_close_to_tell": 61}, "mean_difference": 3.8, "mean_absolute_difference_as_percent_of_the_mean_size": 4.5, "mean_absolute_difference_in_changes_between_members_as_percent_of_their_mean_size": 9.8}, "r²SCAN-D4 against ωB97M-V": {"on_each_member's_sign": {"agree": 32, "disagree": 0}, "on_each_pair's_order": {"agree": 443, "disagree": 0, "too_close_to_tell": 53}, "mean_difference": 9.03, "mean_absolute_difference_as_percent_of_the_mean_size": 10.4, "mean_absolute_difference_in_changes_between_members_as_percent_of_their_mean_size": 7.4}, "ωB97M(2) against ωB97M-V": {"on_each_member's_sign": {"agree": 32, "disagree": 0}, "on_each_pair's_order": {"agree": 438, "disagree": 0, "too_close_to_tell": 58}, "mean_difference": 4.32, "mean_absolute_difference_as_percent_of_the_mean_size": 5.0, "mean_absolute_difference_in_changes_between_members_as_percent_of_their_mean_size": 3.9}, "CCSD(T) against ωB97M-V": {"on_each_member's_sign": {"agree": 32, "disagree": 0}, "on_each_pair's_order": {"agree": 431, "disagree": 0, "too_close_to_tell": 65}, "mean_difference": -2.99, "mean_absolute_difference_as_percent_of_the_mean_size": 3.5, "mean_absolute_difference_in_changes_between_members_as_percent_of_their_mean_size": 7.2}}}, {"quantity": "the saddle point's enthalpy over the separate reactants at 298 K, in kJ/mol", "methods_and_checks": ["Single points, in Gaussian bases, on PBE0-D3(BJ) structures, with shared vibrational and spin–orbit terms. CCSD(T) is in a triple-zeta basis, with MP2's correction to quadruple zeta. A member may never have been made. The check that follows covers only the members that are marked as within it. A check on 9 measured activation energies (of β-hydride elimination from alkyls of B, Al and Ga, and of the decay of SiH4, Si2H6 and GeH4) missed its marks, as only 5 gave a saddle in PBE0. With ωB97M-V added for such saddles, 9 of the same cases give one, and ωB97M-V is off by a mean of 10 kJ/mol (6.3%), and most on Si2H6, whose saddle lies under its products. Its changes between like molecules are 83% off, and too few are clear for a verdict."], "members": [{"member": "SnH3Me (X = Me)", "ωB97M-V": 239.5, "PBE0-D3(BJ)": 222.4, "r²SCAN-D4": 210.1, "ωB97M(2)": 239.7, "CCSD(T)": 224.5}, {"member": "SnH3Et (X = Et)", "ωB97M-V": 231.8, "PBE0-D3(BJ)": 213.4, "r²SCAN-D4": 200.0, "ωB97M(2)": 230.2, "CCSD(T)": 213.7}, {"member": "SnH3(nPr) (X = nPr, propyl)", "ωB97M-V": 232.4, "PBE0-D3(BJ)": 214.2, "r²SCAN-D4": 200.7, "ωB97M(2)": 230.7, "CCSD(T)": 213.8}, {"member": "SnH3(iPr) (X = iPr, isopropyl)", "ωB97M-V": 225.5, "PBE0-D3(BJ)": 205.3, "r²SCAN-D4": 190.8, "ωB97M(2)": 221.9, "CCSD(T)": 203.8}, {"member": "SnH3(iBu) (X = iBu, isobutyl)", "ωB97M-V": 234.2, "PBE0-D3(BJ)": 215.1, "r²SCAN-D4": 201.4, "ωB97M(2)": 231.3, "CCSD(T)": 215.1}, {"member": "SnH3(tBu) (X = tBu, tert-butyl)", "note": "ωB97M-V's barrier is 25 kJ/mol above CCSD(T)'s 210 (both electronic), so the main value is unsure. The DFT code warned of the saddle in r²SCAN-D4 (changed spin), so that method's value is less sure.", "ωB97M-V": 230.4, "PBE0-D3(BJ)": 208.6, "r²SCAN-D4": 193.0, "ωB97M(2)": 227.1, "CCSD(T)": 205.3}, {"member": "SnH3(CF3) (X = CF3, trifluoromethyl)", "ωB97M-V": 240.3, "PBE0-D3(BJ)": 218.8, "r²SCAN-D4": 202.3, "ωB97M(2)": 240.2, "CCSD(T)": 220.3}, {"member": "SnH3(vinyl) (X = vinyl, vinyl)", "ωB97M-V": 233.7, "PBE0-D3(BJ)": 209.5, "r²SCAN-D4": 197.3, "ωB97M(2)": 234.5, "CCSD(T)": 219.7}, {"member": "SnH3Ph (X = Ph)", "ωB97M-V": 222.2, "PBE0-D3(BJ)": 202.8, "r²SCAN-D4": 189.8, "ωB97M(2)": 220.2, "CCSD(T)": 210.0}, {"member": "SnH3(SiH3) (X = SiH3, silyl)", "ωB97M-V": 143.0, "PBE0-D3(BJ)": 135.2, "r²SCAN-D4": 128.3, "ωB97M(2)": 146.0, "CCSD(T)": 138.4}, {"member": "SnH3(SiMe3) (X = SiMe3, trimethylsilyl)", "ωB97M-V": 124.2, "PBE0-D3(BJ)": 119.5, "r²SCAN-D4": 112.6, "ωB97M(2)": 126.6, "CCSD(T)": 121.1}, {"member": "SnH3F (X = F)", "ωB97M-V": 214.0, "PBE0-D3(BJ)": 202.1, "r²SCAN-D4": 195.0, "ωB97M(2)": 217.3, "CCSD(T)": 213.2}, {"member": "SnH3Cl (X = Cl)", "ωB97M-V": 206.8, "PBE0-D3(BJ)": 187.7, "r²SCAN-D4": 179.2, "ωB97M(2)": 210.5, "CCSD(T)": 199.1}, {"member": "SnH3Br (X = Br)", "ωB97M-V": 198.6, "PBE0-D3(BJ)": 177.8, "r²SCAN-D4": 169.1, "ωB97M(2)": 201.9, "CCSD(T)": 188.7}, {"member": "SnH3I (X = I)", "ωB97M-V": 186.9, "PBE0-D3(BJ)": 165.6, "r²SCAN-D4": 156.6, "ωB97M(2)": 189.3, "CCSD(T)": 173.6}, {"member": "SnH3(NCO) (X = NCO, isocyanato)", "ωB97M-V": 221.1, "PBE0-D3(BJ)": 202.2, "r²SCAN-D4": 191.7, "ωB97M(2)": 223.5, "CCSD(T)": 216.1}, {"member": "SnH3(NH2) (X = NH2, amido)", "ωB97M-V": 209.1, "PBE0-D3(BJ)": 193.7, "r²SCAN-D4": 185.2, "ωB97M(2)": 211.4, "CCSD(T)": 204.4}, {"member": "SnH3(NHMe) (X = NHMe, methylamido)", "ωB97M-V": 198.1, "PBE0-D3(BJ)": 181.9, "r²SCAN-D4": 172.0, "ωB97M(2)": 198.5, "CCSD(T)": 191.2}, {"member": "SnH3(NHtBu) (X = NHtBu, tert-butylamido)", "ωB97M-V": 200.1, "PBE0-D3(BJ)": 182.6, "r²SCAN-D4": 172.7, "ωB97M(2)": 198.1, "CCSD(T)": 190.7}, {"member": "SnH3(NMe2) (X = NMe2, dimethylamido)", "ωB97M-V": 189.0, "PBE0-D3(BJ)": 171.7, "r²SCAN-D4": 161.1, "ωB97M(2)": 187.8, "CCSD(T)": 180.7}, {"member": "SnH3(NEtMe) (X = NEtMe, ethylmethylamido)", "ωB97M-V": 188.8, "PBE0-D3(BJ)": 171.2, "r²SCAN-D4": 160.7, "ωB97M(2)": 186.7, "CCSD(T)": 179.3}, {"member": "SnH3(NEt2) (X = NEt2, diethylamido)", "ωB97M-V": 188.9, "PBE0-D3(BJ)": 171.2, "r²SCAN-D4": 160.6, "ωB97M(2)": 186.1, "CCSD(T)": 178.4}, {"member": "SnH3(NiPr2) (X = NiPr2, diisopropylamido)", "ωB97M-V": 188.2, "PBE0-D3(BJ)": 170.2, "r²SCAN-D4": 158.2, "ωB97M(2)": 183.6, "CCSD(T)": 175.6}, {"member": "SnH3(hmds) (X = hmds, bis(trimethylsilyl)amido)", "ωB97M-V": 203.4, "PBE0-D3(BJ)": 186.2, "r²SCAN-D4": 175.3, "ωB97M(2)": 200.0, "CCSD(T)": 191.7}, {"member": "SnH3(OH) (X = OH, hydroxo)", "ωB97M-V": 207.6, "PBE0-D3(BJ)": 193.1, "r²SCAN-D4": 183.3, "ωB97M(2)": 208.6, "CCSD(T)": 201.8}, {"member": "SnH3(OMe) (X = OMe, methoxo)", "ωB97M-V": 198.5, "PBE0-D3(BJ)": 183.9, "r²SCAN-D4": 173.2, "ωB97M(2)": 197.7, "CCSD(T)": 191.2}, {"member": "SnH3(OEt) (X = OEt, ethoxo)", "ωB97M-V": 198.7, "PBE0-D3(BJ)": 183.9, "r²SCAN-D4": 173.9, "ωB97M(2)": 198.0, "CCSD(T)": 191.3}, {"member": "SnH3(OiPr) (X = OiPr, isopropoxo)", "ωB97M-V": 198.1, "PBE0-D3(BJ)": 183.3, "r²SCAN-D4": 172.8, "ωB97M(2)": 196.3, "CCSD(T)": 190.0}, {"member": "SnH3(OtBu) (X = OtBu, tert-butoxo)", "ωB97M-V": 198.5, "PBE0-D3(BJ)": 183.7, "r²SCAN-D4": 173.7, "ωB97M(2)": 196.8, "CCSD(T)": 190.8}, {"member": "SnH3(OSiMe3) (X = OSiMe3, trimethylsiloxo)", "ωB97M-V": 210.1, "PBE0-D3(BJ)": 195.6, "r²SCAN-D4": 187.2, "ωB97M(2)": 209.8, "CCSD(T)": 204.2}, {"member": "SnH3(SH) (X = SH, sulfanyl)", "ωB97M-V": 193.3, "PBE0-D3(BJ)": 171.6, "r²SCAN-D4": 161.0, "ωB97M(2)": 194.6, "CCSD(T)": 180.6}, {"member": "SnH3(SMe) (X = SMe, methanethiolato)", "ωB97M-V": 183.7, "PBE0-D3(BJ)": 162.7, "r²SCAN-D4": 152.0, "ωB97M(2)": 183.5, "CCSD(T)": 170.4}], "agreement": {"margin": 4.0, "all methods": {"on_each_member's_sign": {"agree": 32, "disagree": 0}, "on_each_pair's_order": {"agree": 391, "disagree": 12, "too_close_to_tell": 93}}, "PBE0-D3(BJ) against ωB97M-V": {"on_each_member's_sign": {"agree": 32, "disagree": 0}, "on_each_pair's_order": {"agree": 425, "disagree": 0, "too_close_to_tell": 71}, "mean_difference": -17.3, "mean_absolute_difference_as_percent_of_the_mean_size": 8.4, "mean_absolute_difference_in_changes_between_members_as_percent_of_their_mean_size": 15.8}, "r²SCAN-D4 against ωB97M-V": {"on_each_member's_sign": {"agree": 32, "disagree": 0}, "on_each_pair's_order": {"agree": 419, "disagree": 2, "too_close_to_tell": 75}, "mean_difference": -28.1, "mean_absolute_difference_as_percent_of_the_mean_size": 13.7, "mean_absolute_difference_in_changes_between_members_as_percent_of_their_mean_size": 23.5}, "ωB97M(2) against ωB97M-V": {"on_each_member's_sign": {"agree": 32, "disagree": 0}, "on_each_pair's_order": {"agree": 424, "disagree": 0, "too_close_to_tell": 72}, "mean_difference": -0.322, "mean_absolute_difference_as_percent_of_the_mean_size": 1.0, "mean_absolute_difference_in_changes_between_members_as_percent_of_their_mean_size": 10.0}, "CCSD(T) against ωB97M-V": {"on_each_member's_sign": {"agree": 32, "disagree": 0}, "on_each_pair's_order": {"agree": 409, "disagree": 5, "too_close_to_tell": 82}, "mean_difference": -10.9, "mean_absolute_difference_as_percent_of_the_mean_size": 5.4, "mean_absolute_difference_in_changes_between_members_as_percent_of_their_mean_size": 24.2}}}]}